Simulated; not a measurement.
{"formula": "PrScO3", "space_group": "Pnma", "property": "relaxed structure and ground state", "method": {"name": "r²SCANh", "program": "our DFT code", "in_general": "The crystal is relaxed with density functional theory in our DFT code, a plane-wave PAW code, using r²SCANh, a hybrid of r²SCAN with a tenth of exact exchange, with spin. DFT starts from a learned potential's guess (PET-MAD or PET-OMat) where that lies near the starting structure, and from the starting structure too where the guess goes far. A few collinear magnetic orders are tried wherever a moment survives, and the relaxation keeps the starting symmetry unless such an order lowers it. All this is at 0 K, for perfectly ordered crystals, without zero-point energy, spin–orbit coupling, a Hubbard U or long-range dispersion forces. Here r²SCAN relaxes each crystal first and searches its magnetic orders. r²SCANh then relaxes it again on a coarser k-mesh, and its energy is corrected to the usual mesh by the change that r²SCAN shows between the two. That leaves an error of about 2 meV per atom in an insulator, and up to 20 in a metal. Where both functionals give a crystal no moments and a gap of over 0.15 eV, and r²SCAN shows that the coarser mesh displaces its structure, that is corrected in the same way.", "caveats": ["Holding 4f in the core can leave false steps in formation energy against La and Lu, which keep it in the valence. We haven't measured them in r²SCANh. A frozen 4f shell overstates the lanthanides' contraction. In our r²SCAN tests against measured cells, insulators' volumes were typically 2% too large with Pr or Nd and 1 to 2% too small with Dy to Tm, against 0.5% too large with Y, La or Lu.", "Our PAW files hold the 4f electrons of Pr in the core, as those of a trivalent ion, so its 4f moments and levels are left out unless a method treats that shell by name."]}, "notes": ["Pr is calculated as trivalent, with its 4f electrons held in the core, so their moment and levels are left out. Its PAW file is pslibrary's, regenerated by Quantum ESPRESSO 7.5's atomic code with an added f projector that was set by agreement with VASP.", "Holding 4f in the core can leave false steps in formation energy against La and Lu, which keep it in the valence. We haven't measured them in r²SCANh. A frozen 4f shell overstates the lanthanides' contraction. In our r²SCAN tests against measured cells, insulators' volumes were typically 2% too large with Pr or Nd and 1 to 2% too small with Dy to Tm, against 0.5% too large with Y, La or Lu."], "values": {"volume_Å3_per_atom": 13.08, "density_g_per_cm3": 5.94, "formation_energy_eV_per_atom": -3.803, "band_gap_eV": 5.83, "least_direct_gap_eV": 5.83, "magnetic_order_without_4f_moments": "none"}, "structure": {"cell": {"a": 5.803, "b": 8.04, "c": 5.609}, "sites": [["Pr", "4c", 0.0532, 0.25, 0.4857], ["Sc", "4a", 0, 0, 0], ["O", "4c", 0.4634, 0.25, 0.6028], ["O", "8d", 0.2025, 0.5547, 0.7018]], "relaxed_in": "r²SCANh", "starting_structure": "a measured one from the Crystallography Open Database", "before_relaxation": {"space_group": "Pnma", "cell": {"a": 5.78, "b": 8.025, "c": 5.608}, "sites": [["Pr", "4c", 0.0507, 0.25, 0.4879], ["Sc", "4a", 0, 0, 0], ["O", "4c", 0.4605, 0.25, 0.6052], ["O", "8d", 0.1992, 0.5555, 0.6977]]}}, "measured": ["Measured at 298 K: a = 5.780 Å, b = 8.025 Å and c = 5.608 Å (Gesing et al., Zeitschrift für Kristallographie - New Crystal Structures 224, 365, 2009; COD 8103032). The relaxed volume is 0.6% larger. In the measured cell, the relaxed fractional coordinates put every atom within 0.04 Å of its measured place."], "notes_on_the_results": {"notes": ["Relaxed PrScO₃: space group Pnma, 20 atoms in the primitive cell, 13.08 Å³ per atom, 5.94 g/cm³", "Neighbours: Pr has 8 O at 2.37 to 2.87 Å [1 more O at 3.34 Å]. Sc has 6 O (2 at 2.09, 2 at 2.10 and 2 at 2.11 Å) [ScO₆ octahedron]. O1 has 2 Sc at 2.10 Å (146° apart) and 2 Pr at 2.37 and 2.47 Å. O2 has 2 Sc at 2.09 and 2.11 Å (148° apart) and 3 Pr (1 at 2.40, 1 at 2.65 and 1 at 2.87 Å). The shortest Pr–Sc distance is 3.28 Å and Pr–Pr 3.93 Å.", "Formation energy: −3.803 eV per atom, from double hcp Pr (space group P6_3/mmc), hcp Sc (space group P6_3/mmc, ferromagnetic in the lowest state that our search found in r²SCANh, unlike the real metal; the moments lower it by about 75 meV per atom) and O₂ molecules.", "Magnetism: no moments. Pr's 4f moment is left out, since its 4f electrons are held in the core.", "r²SCAN had relaxed the crystal to 13.15 Å³ per atom.", "Band gap (r²SCANh): 5.83 eV, direct, at Γ. On this structure r²SCAN's gap is 4.90 eV, and direct."]}, "run_times": {"this_calculation": ["Our DFT code, r²SCAN single point, 4 runs (20 atoms): from 11 s (18 k-points) to 26 s (150 k-points) on 4 vCPUs (Intel Xeon), summing to 83 s.", "Our DFT code, r²SCAN relaxation (20 atoms, 36 k-points, 6 steps): 22 s on 4 vCPUs (Intel Xeon).", "Our DFT code, r²SCANh relaxation (20 atoms, 18 k-points, 4 steps): 1.9 min on 16 vCPUs (AMD EPYC).", "Our DFT code, r²SCAN single point with band energies (20 atoms, 36 k-points, bands at 72 k-points): 6 s on 16 vCPUs (AMD EPYC).", "Our DFT code, r²SCAN single point with band energies, 2 runs (20 atoms, 36 k-points): 14 s (bands at 14 k-points) and 15 s (bands at 10 k-points) on 4 vCPUs (Intel Xeon).", "Our DFT code, r²SCANh single point with band energies (20 atoms, 24 k-points, bands at 3 k-points): 68 s on 16 vCPUs (AMD EPYC).", "Together these used 59 vCPU-minutes."]}}